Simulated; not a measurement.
{"formula": "C12H12Ag2N8Zn", "space_group": "P-42_1c", "property": "effective masses", "method": {"name": "r²SCAN+rVV10 without spin–orbit coupling or phonons, as the bare bands' conductivity masses, averaged over each edge's carriers at 300 K", "program": "The DFT code and BoltzTraP2 26.3.1"}, "notes": ["A carrier's mass is the harmonic mean over directions.", "The distance to the next band is the least at one k-point, among the states within 0.1 eV of the edge.", "Spin–orbit coupling splits a degenerate valence top, and can make the holes' density-of-states mass lighter.", "Coordinates of k are in the reciprocal axes of the conventional cell.", "The remaining notes are on the crystal's structure and ground state.", "The gap in r²SCAN+rVV10 is typically 20 to 30% too narrow, by our tests."], "caution": "Some of these results are doubtful; see the notes after them.", "structure": {"cell": {"a": 11.285, "c": 5.966}, "sites": [["Ag", "4d", 0, 0.5, 0.1448], ["Zn", "2a", 0, 0, 0], ["C", "8e", 0.0163, 0.245, 0.8123], ["C", "8e", 0.1258, 0.8533, 0.656], ["C", "8e", 0.1218, 0.7427, 0.5613], ["N", "8e", -0.0381, 0.1397, 0.8149], ["N", "8e", 0.0311, 0.6807, 0.6614], ["H", "8e", 0.0724, 0.183, 0.3795], ["H", "8e", 0.091, 0.267, 0.9178], ["H", "8e", 0.1757, 0.7045, 0.4308]], "relaxed_in": "r²SCAN+rVV10", "starting_structure": "a measured one from the Crystallography Open Database"}, "values": {"electron_mass_mₑ": 4.3, "electron_masses_by_direction_mₑ": {"in the ab plane": 27, "along c": 1.6}, "electron_density_of_states_mass_mₑ": 8.6, "effective_density_of_conduction_states_at_300_K_per_cm3": 6.3e+20, "conduction_bottom_at": "near k = (0.39, 0, 0)", "distance_to_the_next_conduction_band_eV": 0.0, "hole_mass_mₑ": 1.4, "hole_masses_by_direction_mₑ": {"in the ab plane": 33, "along c": 0.47}, "hole_density_of_states_mass_mₑ": 4.8, "effective_density_of_valence_states_at_300_K_per_cm3": 2.7e+20, "valence_top_at": "M", "distance_to_the_next_valence_band_eV": 0.0}, "ground_state": {"method": "r²SCAN+rVV10", "program": "dft", "energy_above_hull_meV_per_atom": 181, "magnetic_order": "none"}, "notes_on_the_results": {"notes": ["Two bands meet at the valence top, to within 5 meV.", "The remaining notes are on the crystal's structure and ground state.", "The crystal's relaxation moved far from the starting structure.", "Its volume ends 6% smaller than in the measured structure from which it began."], "on_the_method": {"known_error": "We have no test on bands as narrow as its electrons', whose masses depend strongly on the functional, and whose real carriers often hop as small polarons, while in our tests the holes' masses of nine semiconductors were 13% off HSE06's."}}, "run_times": {"this_property": ["r²SCAN+rVV10 single point with band energies, 6 runs (70 atoms, 12 k-points): from 7 s (bands at 1 k-point) to 3.1 min (bands at 320 k-points) on 16 vCPUs (AMD EPYC), summing to 7.9 min.", "BoltzTraP2, band interpolation and Boltzmann transport (70 atoms, 8 bands, 143 irreducible k-points): 5 s on 4 vCPUs (Intel Xeon).", "Together these used 2.1 vCPU-hours."]}}